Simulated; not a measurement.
{"formula": "BiMn7O12", "space_group": "Cm", "property": "electric field gradients and quadrupole couplings", "method": {"name": "r²SCAN+U (U = 1.7 eV on Mn)", "program": "dft", "known_error": "In our tests on 74 crystals, none a known magnet or with a U, 83 quadrupole couplings lay typically 10% from the measured ones, but small ones can be far off, and in four salts with nearly degenerate d orbitals Fe's Mössbauer splittings were mostly 1.6 to 3 times too large."}, "notes": ["The gradients are for atoms at rest. Vzz is the tensor's principal value of largest size. A coupling is the size of eQVzz/h, for the isotope's tabulated quadrupole moment Q (Stone, IAEA, INDC(NDS)-0833, 2021, and for Bi arXiv:2503.19488). A site's number counts its element's sites in the structure's order. The gradients are calculated with harder PAW data than usual, which can change the gradients at elements other than Bi by about a tenth.", "Spin–orbit coupling is left out, which can move the gradients at and beside Bi. In our tests it moved some heavy elements' by next to nothing, and Bi's in Bi₂Se₃ by over half.", "The gradients are those of the magnetic state, whose order, uneven filling of the orbitals or slight distortion can give a site a gradient or an asymmetry that the structure's symmetry forbids. Where it makes a site's atoms differ, the largest is given. An NQR line leaves out the hyperfine field of that order, which would split it.", "The remaining notes are on the crystal's structure and ground state.", "r²SCAN+U can choose the wrong magnetic order, or give one to a crystal that really has none."], "caution": "Some of these results are doubtful; see the notes after them.", "structure": {"cell": {"a": 10.579, "b": 7.436, "c": 7.509, "beta": 134.6}, "sites": [["Bi", "2a", -0.0001, 0, -0.0006], ["Mn", "2a", 0.0282, 0, 0.5034], ["Mn", "2a", 0.5295, 0, 0.0098], ["Mn", "2a", 0.5355, 0, 0.5174], ["Mn", "4b", 0.2769, 0.2421, 0.0112], ["Mn", "4b", 0.2831, 0.2492, 0.508], ["O", "2a", 0.201, 0, 0.8634], ["O", "2a", 0.2066, 0, 0.4933], ["O", "2a", 0.8466, 0, 0.5055], ["O", "2a", 0.8584, 0, 0.136], ["O", "4b", 0.0188, 0.3085, 0.1734], ["O", "4b", 0.0404, 0.3113, 0.8451], ["O", "4b", 0.2288, 0.3269, 0.6998], ["O", "4b", 0.3525, 0.1796, 0.3385]], "relaxed_in": "r²SCAN+U (U = 1.7 eV on Mn)", "starting_structure": "a calculated one from the Materials Project"}, "values": {"sites": {"Bi": {"Vzz_1e21_V_per_m2": -19.5, "asymmetry": 0.08, "Vzz_axis": "at 26° to its shortest bond (to O)", "isotope": "209Bi", "quadrupole_coupling_size_MHz": 199, "highest_NQR_line_MHz": 33.1}, "Mn1": {"Vzz_1e21_V_per_m2": 8.63, "asymmetry": 0.28, "isotope": "55Mn", "quadrupole_coupling_size_MHz": 68.9, "highest_NQR_line_MHz": 20.4}, "Mn2": {"Vzz_1e21_V_per_m2": 9.4, "asymmetry": 0.26, "isotope": "55Mn", "quadrupole_coupling_size_MHz": 75.0, "highest_NQR_line_MHz": 22.2}, "Mn3": {"Vzz_1e21_V_per_m2": 9.34, "asymmetry": 0.27, "isotope": "55Mn", "quadrupole_coupling_size_MHz": 74.5, "highest_NQR_line_MHz": 22.0}, "Mn4": {"Vzz_1e21_V_per_m2": -1.51, "asymmetry": 0.75, "isotope": "55Mn", "quadrupole_coupling_size_MHz": 12.1, "highest_NQR_line_MHz": 3.32}, "Mn5": {"Vzz_1e21_V_per_m2": -1.92, "asymmetry": 0.95, "isotope": "55Mn", "quadrupole_coupling_size_MHz": 15.3, "highest_NQR_line_MHz": 4.08}, "O1": {"Vzz_1e21_V_per_m2": -7.88, "asymmetry": 0.15, "isotope": "17O", "quadrupole_coupling_size_MHz": 4.88, "highest_NQR_line_MHz": 1.46}, "O2": {"Vzz_1e21_V_per_m2": -5.72, "asymmetry": 0.39, "isotope": "17O", "quadrupole_coupling_size_MHz": 3.54, "highest_NQR_line_MHz": 1.03}, "O3": {"Vzz_1e21_V_per_m2": -6.0, "asymmetry": 0.45, "isotope": "17O", "quadrupole_coupling_size_MHz": 3.71, "highest_NQR_line_MHz": 1.07}, "O4": {"Vzz_1e21_V_per_m2": -4.41, "asymmetry": 0.2, "isotope": "17O", "quadrupole_coupling_size_MHz": 2.73, "highest_NQR_line_MHz": 0.812}, "O5": {"Vzz_1e21_V_per_m2": -5.13, "asymmetry": 0.58, "isotope": "17O", "quadrupole_coupling_size_MHz": 3.18, "highest_NQR_line_MHz": 0.901}, "O6": {"Vzz_1e21_V_per_m2": -6.24, "asymmetry": 0.43, "isotope": "17O", "quadrupole_coupling_size_MHz": 3.86, "highest_NQR_line_MHz": 1.12}, "O7": {"Vzz_1e21_V_per_m2": -4.34, "asymmetry": 0.46, "isotope": "17O", "quadrupole_coupling_size_MHz": 2.68, "highest_NQR_line_MHz": 0.775}, "O8": {"Vzz_1e21_V_per_m2": -7.02, "asymmetry": 0.38, "isotope": "17O", "quadrupole_coupling_size_MHz": 4.35, "highest_NQR_line_MHz": 1.27}}}, "ground_state": {"method": "r²SCAN+U", "program": "dft", "energy_above_hull_meV_per_atom": 32, "magnetic_order": "ferromagnetic", "kind_of_order_is_decided_in_this_method": false}, "notes_on_the_results": {"notes": ["By Löwdin's projections, Bi's p orbital along the axis of Vzz holds 0.57 electrons, and the two across it 0.53 each on average. These counts move charge from anions to cations, so they compare only between sites with like neighbours, and to about 0.03 electron. In our tests an imbalance of under 0.2 electron followed the gradient poorly.", "At Mn1, Mn2, Mn3, Mn4, Mn5, O1, O2, O3, O4, O5, O6, O7 and O8, a coarser mesh of k-points may change the gradient by up to a quarter, or by 0.04 × 10²¹ V/m² where it is small.", "Where the asymmetry is near 1, Vzz's sign and axis say little.", "The remaining notes are on the crystal's structure and ground state.", "The electrons with a U may settle in several states, and this is the lowest that a search found in this cell.", "The crystal comes out as a metal with its U, which suits insulators: a U favours moments, and an order of charges or orbitals that would open a gap can be missed."]}, "run_times": {"this_property": ["r²SCAN+U single point with electric field gradients, 2 runs (20 atoms, spin-polarised, 800 eV cutoff): 3.9 min (448 k-points) and 23 min (864 k-points) on 16 vCPUs (AMD EPYC).", "r²SCAN+U single point (20 atoms, 448 k-points, spin-polarised): 1.7 min on 16 vCPUs (AMD EPYC).", "Together these used 7.6 vCPU-hours."]}}